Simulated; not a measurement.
{"material": "amorphous B₅₃Si₄₇ oxide", "family": "silicate glasses and oxynitrides", "design": {"base": "Si", "second": "B", "second_percent": 53, "third": null, "third_percent": 0, "fourth": null, "fourth_percent": 0, "nitrogen": 0}, "nominal_atomic_percent": {"B": 19.38, "O": 63.44, "Si": 17.18}, "method": "One cell of this glass, which learned potentials quenched from the melt and DFT then relaxed. One cell's values scatter about the glass's. Springs kept the hot anions from pairing. So fast a quench leaves more disorder than a real glass has, and the composition may really crystallise or unmix. VASP then calculated the cells in r²SCAN+rVV10 at one k-point, without spin. A cell counts as relaxed if no force is over 0.15 eV/Å. A learned potential proposes how the ions follow a strain or a field, and directions in which it slides are pinned. That can leave one cell's modulus a fifth too high. The moduli are Voigt's averages, an upper bound. Neighbours are counted within 1.32 times the cation's usual distance to its three nearest anions, and their means are over the cations. The mean bond length averages each kind of bond's median. The formation energy is from the elements' crystals and molecules, whose runs had their own cutoff and k-meshes, with no correction. The electrons' responses are plain r²SCAN's. The spectrum is of independent electrons on a finer mesh, with the empty bands raised by HSE06's shift. Tauc's line is fitted where α is 30,000 to 200,000 per cm, and no gap is given where it ends well below the cells' lowest transitions. The index is at 633 nm, from ε∞ in a finite field, with that spectrum's dispersion.", "check_against_measurements": {"summary": "Against measurements on dense films and bulk glasses of oxides and oxynitrides, this method's mean error, and its root-mean-square error in a change, were: density 1% low and 5% (45 cases); Young's modulus 18% low and 21% (29 cases); index 1% high and 3% (34 cases); dielectric constant κ 3% low and 37% (76 cases); Tauc gap 13% low and 23% (31 cases, and 1 with no value). Over amorphous materials of all sorts, they were 1% high and 2% for 50 bond lengths, and 1% high and 13% for 53 coordination numbers. No formation energy or thermal conductivity was compared.", "properties": {"density": {"bar": "met", "least_change_taken_as_resolved": "12%"}, "Young's modulus": {"bar": "missed, with an error in a change of 21% (23% among films), against a bar of 11% and 64% for predicting no change", "least_change_taken_as_resolved": "26%"}, "refractive index": {"bar": "missed, with an error in a change of 4.1% among films, against a bar of 3.5% and 19% for predicting no change", "least_change_taken_as_resolved": "7%"}, "dielectric constant κ": {"bar": "missed, with an error in a change of 37% (45% among films), against a bar of 15% and 90% for predicting no change", "least_change_taken_as_resolved": "57%"}, "Tauc gap": {"bar": "missed, with an error in a change of 23%, against a bar of 9% and 39% for predicting no change", "least_change_taken_as_resolved": "26%"}, "mean bond length": {"bar": "missed, with an error in a change of 2.7% among films, against a bar of 2% and 22% for predicting no change", "least_change_taken_as_resolved": "4%"}, "mean coordination number": {"bar": "missed, with an error in a change of 13% (15% among films), against a bar of 10% and 69% for predicting no change", "least_change_taken_as_resolved": "17%"}}}, "atoms_in_the_cell": {"B": 20, "O": 66, "Si": 18}, "density_g_per_cm3": 2.074, "youngs_modulus_gpa": 37.552, "mean_coordination": 3.447, "mean_bond_length_angstrom": 1.508, "formation_energy_ev_per_atom": -2.731, "static_dielectric_constant": 3.541, "refractive_index": 1.468, "tauc_gap_ev": 8.359, "bulk_modulus_gpa": 18.563, "shear_modulus_gpa": 16.147, "electronic_dielectric_constant": 2.133, "hse06_gap_between_levels_at_gamma_ev": 7.54, "failures": [], "structure_from_the_learned_potential": {"cubic_cell_side_angstrom": 11.444, "positions_angstrom": {"B": [[11.385, 9.07, 6.37], [10.093, 2.254, 1.122], [6.677, 2.12, 5.418], [3.07, 5.698, 4.043], [5.88, 11.268, 5.447], [7.6, 0.245, 1.326], [2.634, 7.048, 8.196], [7.601, 9.598, 5.523], [9.348, 9.494, 9.66], [9.107, 4.591, 0.898], [7.015, 7.427, 4.632], [1.862, 1.969, 4.959], [1.349, 0.139, 3.319], [8.192, 3.528, 6.906], [0.088, 10.038, 8.662], [6.718, 5.083, 10.27], [9.309, 0.838, 3.057], [9.346, 1.602, 7.858], [11.144, 5.597, 0.626], [6.911, 3.693, 0.724]], "O": [[9.802, 3.452, 0.563], [3.636, 0.127, 9.363], [5.527, 5.79, 10.178], [4.312, 5.731, 3.44], [7.924, 8.419, 4.938], [1.18, 10.849, 8.634], [6.272, 2.775, 1.48], [7.594, 7.272, 7.925], [4.745, 0.086, 4.742], [10.929, 5.963, 4.161], [6.273, 0.674, 9.557], [7.82, 4.529, 1.321], [2.875, 4.903, 5.118], [6.807, 7.994, 10.489], [1.958, 8.93, 0.854], [6.286, 9.979, 5.555], [1.425, 10.211, 3.238], [10.548, 10.17, 9.604], [11.141, 10.224, 5.675], [7.637, 2.987, 5.783], [4.27, 8.129, 11.044], [0.589, 5.36, 6.475], [9.299, 8.125, 9.715], [11.31, 10.342, 1.171], [10.837, 1.416, 0.349], [9.779, 5.761, 0.754], [8.173, 10.2, 9.67], [1.12, 2.931, 5.58], [1.204, 0.889, 2.175], [7.726, 4.722, 7.355], [8.388, 0.031, 2.433], [2.584, 4.0, 7.542], [8.112, 0.567, 0.093], [7.91, 5.703, 9.991], [0.434, 5.463, 1.768], [6.666, 3.82, 10.82], [2.043, 6.452, 3.537], [8.571, 10.359, 6.068], [3.199, 2.224, 4.847], [0.104, 7.896, 5.712], [5.74, 6.575, 1.177], [10.034, 0.775, 7.018], [3.209, 7.35, 7.166], [3.914, 7.991, 2.205], [11.417, 9.045, 7.732], [4.526, 1.487, 11.383], [0.316, 5.58, 10.859], [9.553, 6.3, 6.411], [9.76, 1.966, 2.423], [6.65, 0.854, 5.967], [0.151, 7.98, 2.525], [2.631, 6.379, 0.398], [1.368, 0.776, 4.522], [7.028, 6.341, 5.448], [4.225, 1.504, 2.541], [4.353, 2.605, 9.027], [6.246, 0.178, 1.509], [8.813, 1.206, 9.05], [6.219, 7.553, 3.549], [9.735, 0.565, 4.324], [5.777, 2.478, 4.459], [2.568, 4.295, 10.135], [1.611, 0.25, 11.08], [2.012, 6.753, 9.306], [9.21, 2.929, 7.563], [1.811, 1.971, 9.074]], "Si": [[0.515, 6.473, 3.027], [5.294, 1.487, 1.337], [4.469, 1.57, 4.135], [1.79, 4.316, 6.165], [11.004, 6.376, 5.735], [5.567, 7.154, 11.092], [7.915, 7.289, 9.523], [7.82, 0.317, 9.94], [2.038, 0.424, 9.537], [7.978, 6.197, 6.765], [5.064, 6.924, 2.629], [9.882, 11.233, 5.74], [0.847, 9.327, 1.989], [3.161, 7.881, 0.775], [0.511, 0.355, 0.794], [1.907, 5.699, 10.56], [4.765, 1.219, 9.802], [2.837, 3.229, 8.931]]}}, "structure_relaxed_by_dft": {"cubic_cell_side_angstrom": 11.249, "positions_angstrom": {"B": [[11.032, 8.867, 6.114], [9.944, 2.419, 1.074], [6.059, 1.511, 6.292], [3.117, 5.626, 3.796], [5.279, 10.616, 5.73], [7.595, 0.271, 1.459], [2.772, 7.001, 7.822], [7.328, 9.518, 5.434], [9.301, 9.283, 9.426], [8.907, 4.711, 0.747], [7.055, 7.442, 4.358], [1.864, 1.819, 5.003], [1.319, 0.033, 3.341], [7.743, 3.234, 7.095], [0.243, 9.768, 8.444], [6.433, 5.023, 10.016], [9.209, 1.127, 3.129], [9.252, 1.655, 7.856], [10.951, 5.615, 0.378], [6.766, 3.741, 0.754]], "O": [[9.558, 3.541, 0.413], [3.718, 0.074, 9.344], [5.27, 5.768, 9.854], [4.372, 5.783, 3.242], [7.898, 8.449, 4.812], [1.372, 10.524, 8.445], [6.326, 2.753, 1.566], [7.484, 7.035, 7.514], [4.51, 10.95, 4.647], [10.819, 5.644, 3.974], [6.317, 0.72, 9.64], [7.645, 4.679, 1.24], [2.941, 4.76, 4.831], [6.632, 7.94, 9.953], [1.793, 8.816, 0.749], [5.985, 9.448, 5.717], [1.296, 9.913, 3.222], [10.55, 9.868, 9.43], [10.583, 9.985, 5.471], [6.88, 2.163, 7.134], [4.135, 8.202, 10.687], [0.774, 5.329, 6.309], [9.157, 7.918, 9.35], [10.994, 10.248, 1.167], [10.767, 1.586, 0.383], [9.597, 5.862, 0.519], [8.193, 10.084, 9.474], [1.122, 2.869, 5.457], [1.248, 0.829, 2.217], [7.276, 4.475, 6.85], [8.309, 0.22, 2.629], [2.739, 3.918, 7.317], [8.207, 0.488, 0.258], [7.651, 5.563, 9.655], [0.413, 5.303, 1.51], [6.362, 3.824, 10.69], [2.052, 6.319, 3.273], [8.036, 10.642, 5.745], [3.219, 1.993, 5.065], [11.156, 7.705, 5.428], [5.692, 6.683, 0.956], [9.839, 0.7, 7.068], [3.304, 7.337, 6.777], [3.867, 8.048, 2.056], [0.063, 8.857, 7.444], [4.464, 1.538, 0.099], [0.336, 5.696, 10.428], [9.444, 5.842, 6.235], [9.605, 2.203, 2.386], [5.52, 0.312, 6.716], [0.023, 7.755, 2.371], [2.652, 6.342, 0.271], [1.365, 0.628, 4.563], [7.098, 6.241, 4.99], [4.332, 1.55, 2.744], [4.394, 2.557, 8.927], [6.228, 0.159, 1.535], [8.845, 1.379, 9.13], [6.244, 7.675, 3.298], [9.676, 0.983, 4.403], [5.803, 1.954, 5.007], [2.51, 4.206, 9.902], [1.593, 0.244, 10.893], [2.195, 6.667, 8.938], [9.047, 2.938, 7.371], [1.874, 1.869, 8.807]], "Si": [[0.508, 6.258, 2.812], [5.301, 1.492, 1.463], [4.464, 1.303, 4.325], [1.911, 4.227, 5.962], [10.851, 6.127, 5.528], [5.404, 7.192, 10.675], [7.757, 7.127, 9.109], [7.871, 0.362, 9.912], [2.116, 0.356, 9.377], [7.844, 5.913, 6.392], [5.065, 7.012, 2.431], [9.558, 11.208, 5.651], [0.692, 9.143, 1.912], [3.081, 7.88, 0.649], [0.515, 0.412, 0.813], [1.949, 5.676, 10.217], [4.794, 1.216, 9.781], [2.885, 3.147, 8.724]]}}, "run_times": ["melt and quench on the learned potential PET-MAD-S 1.6 (with VASP's single points, to correct its pressure), 4 runs (101 to 104 atoms): 3,390 to 3,725 s each on 4 vCPUs (Intel Xeon).", "r²SCAN+rVV10 relaxation in VASP, 6 runs (96 to 104 atoms): 247 to 1,153 s each on 16 vCPUs (AMD EPYC, Intel Xeon).", "r²SCAN response to a field in VASP, 4 runs (101 to 104 atoms): 919 to 1,781 s each on 16 vCPUs (AMD EPYC).", "r²SCAN response to a field in VASP (again, by damped steps, as the Born charges had missed their sum rule), 3 runs (101 to 104 atoms): 1,245 to 2,632 s each on 16 vCPUs (AMD EPYC, Intel Xeon).", "r²SCAN+rVV10 force constants in VASP, 4 runs (101 to 104 atoms): 441 to 637 s each on 16 vCPUs (AMD EPYC, Intel Xeon).", "r²SCAN+rVV10 elastic constants in VASP, 6 runs (96 to 104 atoms): 636 to 1,100 s each on 16 vCPUs (AMD EPYC, Intel Xeon).", "HSE06 levels in VASP, 4 runs (101 to 104 atoms): 143 to 245 s each on 16 vCPUs (AMD EPYC).", "r²SCAN optical spectrum in VASP, 4 runs (101 to 104 atoms): 465 to 765 s each on 16 vCPUs (AMD EPYC, Intel Xeon).", "melt and quench on the learned potential PET-MAD-S 1.6, 2 runs (96 to 104 atoms): 4,275 to 4,568 s each on 4 vCPUs (AMD EPYC)."]}